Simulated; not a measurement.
{"material": "amorphous Sn₅₉Mg₂₁Si₂₀ oxide", "nominal_atomic_percent": {"Mg": 7.53, "O": 64.16, "Si": 7.17, "Sn": 21.15}, "how_its_cells_were_made": "The learned potential PET-MAD-S 1.6 cooled 6 melts of about 99 atoms (starting temperature 3200 to 3700 K) at 70 to 81 K/ps, with its pressure corrected to DFT's, to 45% of their starting temperature, and then to 300 K in a few ps. VASP, in r²SCAN+rVV10 without spin, then relaxed each glass's atoms and volume at 0 K. Springs kept the hot anions from pairing. So fast a quench leaves more disorder than a real glass has, and the composition may really crystallise or unmix.", "cell": "Number 4 of 6. One cell's values scatter about the glass's.", "atoms_in_the_cell": {"Mg": 8, "O": 64, "Si": 7, "Sn": 21}, "structure": {"method": "A learned potential's quench, last relaxed in r²SCAN+rVV10 by our DFT code.", "cubic_cell_side_angstrom": 10.733, "positions_angstrom": {"Mg": [[7.22, 0.08, 5.17], [4.43, 1.67, 4.73], [3.97, 3.89, 2.08], [4.07, 10.69, 7.33], [9.02, 7.5, 9.8], [1.04, 8.04, 5.33], [9.57, 2.83, 5.11], [3.14, 9.75, 10.17]], "O": [[4.47, 5.25, 7.43], [9.31, 8.49, 0.82], [4.64, 6.64, 5.29], [3.47, 2.2, 3.02], [10.4, 4.23, 0.68], [0.47, 5.02, 8.75], [0.52, 6.68, 2.65], [9.15, 1.55, 2.24], [4.39, 8.33, 0.03], [10.36, 3.94, 3.7], [0.45, 1.68, 6.48], [6.95, 7.14, 0.04], [7.05, 5.49, 5.85], [3.02, 1.01, 6.02], [1.22, 9.33, 10.3], [5.67, 8.42, 2.89], [1.11, 1.73, 1.14], [8.95, 0.96, 4.89], [0.23, 2.45, 9.38], [7.65, 3.43, 4.22], [8.34, 6.09, 8.45], [10.12, 10.57, 8.22], [5.66, 7.52, 8.21], [7.94, 3.25, 0.66], [2.48, 7.82, 3.88], [5.49, 2.3, 8.62], [1.07, 0.75, 4.17], [1.25, 9.83, 6.34], [8.43, 5.87, 1.23], [7.0, 3.19, 6.76], [7.2, 8.94, 5.81], [9.94, 4.07, 6.7], [10.4, 7.71, 8.25], [7.75, 0.94, 7.99], [2.08, 4.5, 0.01], [3.88, 10.28, 3.62], [3.01, 0.84, 9.4], [4.25, 9.06, 6.24], [4.0, 3.02, 0.09], [8.85, 0.71, 10.37], [6.06, 1.31, 1.08], [5.97, 4.0, 2.15], [0.21, 6.65, 10.67], [8.03, 9.23, 9.1], [6.02, 4.76, 9.46], [2.18, 6.69, 6.46], [2.0, 3.87, 5.83], [2.67, 3.27, 8.46], [3.73, 0.06, 1.05], [4.61, 5.64, 0.8], [3.29, 6.44, 9.45], [6.22, 0.99, 3.61], [2.55, 7.17, 1.34], [10.37, 9.04, 4.4], [10.08, 6.84, 5.62], [8.14, 9.58, 3.22], [2.93, 5.26, 3.3], [2.84, 9.01, 8.34], [8.34, 6.85, 3.42], [6.68, 9.59, 0.86], [5.72, 0.93, 6.33], [5.18, 10.33, 9.12], [5.04, 3.72, 5.01], [0.8, 9.96, 2.2]], "Si": [[1.47, 0.64, 5.78], [8.7, 0.0, 8.94], [0.6, 5.12, 10.4], [2.16, 6.6, 2.86], [6.49, 1.8, 7.46], [3.76, 6.89, 0.24], [6.63, 3.99, 5.35]], "Sn": [[6.75, 5.01, 0.6], [6.19, 8.75, 9.79], [2.03, 2.37, 10.24], [4.4, 8.41, 4.42], [4.9, 1.28, 10.22], [5.43, 10.42, 2.21], [0.92, 3.33, 7.45], [6.52, 5.75, 7.74], [2.31, 0.67, 2.51], [7.65, 8.09, 1.88], [9.88, 10.72, 3.44], [9.65, 5.32, 2.66], [10.01, 5.95, 7.35], [0.83, 9.29, 8.3], [3.76, 7.46, 7.42], [8.67, 8.14, 4.9], [3.97, 4.5, 9.32], [0.49, 8.31, 1.09], [9.77, 2.28, 0.4], [3.43, 5.08, 5.45], [7.21, 2.39, 2.43]]}}, "density": {"method": "The volume that VASP's r²SCAN+rVV10 gave after the learned potential's quench.", "known_error": "It was 4% from the measured density (root mean square) in 45 oxide glasses and dense films.", "g_per_cm3": 5.25}, "thermal_conductivity": {"method": "Calculated by the harmonic theory of Allen and Feldman, in r²SCAN+rVV10 without spin, by our plane-wave PAW DFT code. That relaxed the cell's atoms again at its volume, to 0.003 eV/Å, and found its force constants by perturbation theory, at 500 eV and Γ. They were interpolated to 4×4×4 wavevectors, with the long-ranged forces of the Born charges. A mode's diffusivity sums its couplings to the others by the heat flux, and we gave that sum's delta function a Gaussian's standard deviation of 1.2 meV, which is four spacings of the lower half of the modes. The modes have Bose–Einstein statistics, and the structure is frozen at every temperature. Anharmonicity, the long free paths of sound waves, any electrons' heat and a film's interfaces are left out.", "known_error": "It usually reads low, and it failed its check on films. For about 55 bulk oxide glasses at room temperature, it gave a median 0.8 of the measured value, and 0.65 to 1.1 for eight in ten. About a quarter of those were measured as diffusivities, which we multiplied by our own heat capacities. For 19 oxide and nitride films the median was 0.8 too, but that range was 0.5 to 1.6, and it predicted the changes between one laboratory's films no better than assuming none. In–Zn and In–Ga–Zn oxides read 0.45 to 0.75, and no oxide of Hf or Zr could be checked. Other temperatures are nearly unchecked, and the cold values can be much lower still, as Si₃N₄'s was at 100 K.", "at_300_k_w_per_m_k": 0.748, "along_x_y_and_z_at_300_k_w_per_m_k": [0.724, 0.745, 0.774], "by_temperature_w_per_m_k": {"100 K": 0.392, "150 K": 0.536, "200 K": 0.634, "250 K": 0.701, "300 K": 0.748, "400 K": 0.805, "500 K": 0.838, "600 K": 0.857}}, "dielectric_response": {"method": "Perturbation theory in r²SCAN+rVV10 by our DFT code, on a shifted 2×2×2 mesh, with the ions' part from the harmonic modes at Γ. One soft mode can dominate that part in a cell.", "known_error": "These weren't themselves checked against measurements. In 356 oxide cells both constants were a median 2% above those of a method in VASP, whose static constant erred by about 25% against measured oxides. That one was 1.6 to 1.8 times too high for five of nine films with much La or Zr, and only 0.4 to 0.6 of the four highest measured constants, those of Nb₂O₅, SrTa₂O₆, LaLuO₃ and a bismuth borate.", "electronic_dielectric_constant": 3.61, "static_dielectric_constant": 12.6, "mean_born_charges_e": {"Mg": 2.17, "O": -1.93, "Si": 3.35, "Sn": 3.95}}, "run_times": ["r²SCAN+rVV10 relaxation, perturbation theory with a field and Allen–Feldman sums in our DFT code (100 atoms): 625 s on 16 vCPUs (AMD EPYC)."]}